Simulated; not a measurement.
{"series": "Scattering at the faces of TaSi2 (C40), flat and bare", "what_changes": "the face", "about": "These values are gathered from the members' own records, and the series may have further members that aren't given here. A pair of members is compared in the methods that have both. The methods disagree on it if two put it in opposite orders, each by more than any stated margin, and it's otherwise too close to tell if one is within that margin. Signs are counted likewise. A percentage is null where the mean size is within the margin. Agreement between methods doesn't show that they're right.", "quantities": [{"quantity": "drift_lost", "methods_and_checks": ["Plane-wave PAW DFT in the DFT code gave the probabilities with which the face reflects each Bloch state at the Fermi level of a half-infinite crystal into each other one. Boltzmann's equation then gave what that costs a current along the face, with the crystal's own band velocities and one mean free path for all states. Nothing is fitted. Each face is flat, and was relaxed in r²SCAN in its smallest repeat. All methods share those structures. Faces and their endings were chosen by their geometry, and not by their energies. drift_lost is 0 for a face that keeps every electron's velocity along it, and 1 for a diffuse one, and it passes 1 where electrons are turned back. One minus it is the specularity that gives a thick film the same resistivity under Fuchs' boundary condition on this crystal's own Fermi surface. That isn't the one that the free-electron formula would fit, nor the share that keeps its wavevector. The added resistivity times the thickness is for one such face on a film that is much thicker than the mean free path, and doesn't depend on that path. Both are means over the current's directions in the face, unless one is named. A point defect's cross-section is the rise in drift_lost over the flat bare face's, times the area for each defect. The atoms are frozen. Left out are roughness on scales beyond the cell, any conduction by surface states or by a covering layer itself, collisions while an electron lingers at the face, and a thin film's own quantised bands. This method missed its lab check. The main method differed from 14 measured rises in resistivity of thin single-crystal films, of 6 elemental metals, by a factor of 1.8 on average (all too low), with a guessed roughness or cover and the other face diffuse. In the one magnet it was over fourfold too low. It differed from 12 measured effects of covering or roughening a face by a factor of 2.0 on average, and on differences between one metal's covers did hardly better than predicting none. Nearly all of those measurements are from one laboratory. No compound has a firm check. Earlier calculations of scattering at faces missed too. For adsorbates in eight small cells, a cutoff of 570 eV, a thicker slab and a denser self-consistent mesh each moved drift_lost by at most 1.5%, four times the summed k-points by at most 3% (but one bare face's by 7%), and a deeper and finer relaxation by at most 6%. Cells 1.5 times as wide moved it by at most 3% for four rough faces and by +13% for an oxidised one, and raised four lone adsorbates' cross-sections by 0 to 23%. A smearing of 0.2 eV can itself change a face's reflections. Quantum wave packets, in tight-binding models fitted to DFT, were run on wide unrelaxed films 4 to 10 nm thick, with a lifetime of 15 fs. Their rise over the bulk's resistivity was the following multiple of this model's for the same finite film: 1.07 to 1.4 for rough Cu(111) and Cu(100), 1.4 to 1.6 for rough Rh(111), 1.6 to 2.4 for rough Mo(100), 0.8 to 0.9 for flat Cu(111), 1.2 to 1.3 for flat Rh(111), and 1.6 to 1.9 for flat Mo(100). On flat Cu(100) they gave a rise of 2 to 4%, where this model gives under 0.5%."], "members": [{"member": "TaSi2(0001)", "note": "Its values are averaged over the thermal window at 300 K, and aren't the Fermi level's alone. With one lifetime in place of one path, its drift_lost in r²SCAN is 0.10.", "r²SCAN": 0.124, "PBEsol": 0.132, "LAK": 0.112, "PBEsol+SOC": 0.088}, {"member": "TaSi2(10-11), ending in Si that lies 0.50 Å above the next layer, of Si and Ta", "note": "Its own record has a doubt.", "r²SCAN": 0.605, "PBEsol": 0.583, "LAK": 0.613, "PBEsol+SOC": 0.595}, {"member": "TaSi2(10-11), ending in Si that lies 0.67 Å above the next layer, of Si", "note": "Its own record has a doubt.", "r²SCAN": 0.519, "PBEsol": 0.5, "LAK": 0.529, "PBEsol+SOC": 0.529}], "agreement": {"margin": 0.02, "all methods": {"on_each_member's_sign": {"agree": 3, "disagree": 0}, "on_each_pair's_order": {"agree": 3, "disagree": 0}}, "PBEsol against r²SCAN": {"on_each_member's_sign": {"agree": 3, "disagree": 0}, "on_each_pair's_order": {"agree": 3, "disagree": 0}, "mean_difference": -0.011, "mean_absolute_difference_as_percent_of_the_mean_size": 3.9, "mean_absolute_difference_in_changes_between_members_as_percent_of_their_mean_size": 6.2}, "LAK against r²SCAN": {"on_each_member's_sign": {"agree": 3, "disagree": 0}, "on_each_pair's_order": {"agree": 3, "disagree": 0}, "mean_difference": 0.002, "mean_absolute_difference_as_percent_of_the_mean_size": 2.4, "mean_absolute_difference_in_changes_between_members_as_percent_of_their_mean_size": 4.6}, "PBEsol+SOC against r²SCAN": {"on_each_member's_sign": {"agree": 3, "disagree": 0}, "on_each_pair's_order": {"agree": 3, "disagree": 0}, "mean_difference": -0.012, "mean_absolute_difference_as_percent_of_the_mean_size": 4.5, "mean_absolute_difference_in_changes_between_members_as_percent_of_their_mean_size": 9.6}}}, {"quantity": "one face's added resistivity times the film's thickness, in µΩ cm nm", "methods_and_checks": ["Plane-wave PAW DFT in the DFT code gave the probabilities with which the face reflects each Bloch state at the Fermi level of a half-infinite crystal into each other one. Boltzmann's equation then gave what that costs a current along the face, with the crystal's own band velocities and one mean free path for all states. Nothing is fitted. Each face is flat, and was relaxed in r²SCAN in its smallest repeat. All methods share those structures. Faces and their endings were chosen by their geometry, and not by their energies. drift_lost is 0 for a face that keeps every electron's velocity along it, and 1 for a diffuse one, and it passes 1 where electrons are turned back. One minus it is the specularity that gives a thick film the same resistivity under Fuchs' boundary condition on this crystal's own Fermi surface. That isn't the one that the free-electron formula would fit, nor the share that keeps its wavevector. The added resistivity times the thickness is for one such face on a film that is much thicker than the mean free path, and doesn't depend on that path. Both are means over the current's directions in the face, unless one is named. A point defect's cross-section is the rise in drift_lost over the flat bare face's, times the area for each defect. The atoms are frozen. Left out are roughness on scales beyond the cell, any conduction by surface states or by a covering layer itself, collisions while an electron lingers at the face, and a thin film's own quantised bands. This method missed its lab check. The main method differed from 14 measured rises in resistivity of thin single-crystal films, of 6 elemental metals, by a factor of 1.8 on average (all too low), with a guessed roughness or cover and the other face diffuse. In the one magnet it was over fourfold too low. It differed from 12 measured effects of covering or roughening a face by a factor of 2.0 on average, and on differences between one metal's covers did hardly better than predicting none. Nearly all of those measurements are from one laboratory. No compound has a firm check. Earlier calculations of scattering at faces missed too. For adsorbates in eight small cells, a cutoff of 570 eV, a thicker slab and a denser self-consistent mesh each moved drift_lost by at most 1.5%, four times the summed k-points by at most 3% (but one bare face's by 7%), and a deeper and finer relaxation by at most 6%. Cells 1.5 times as wide moved it by at most 3% for four rough faces and by +13% for an oxidised one, and raised four lone adsorbates' cross-sections by 0 to 23%. A smearing of 0.2 eV can itself change a face's reflections. Quantum wave packets, in tight-binding models fitted to DFT, were run on wide unrelaxed films 4 to 10 nm thick, with a lifetime of 15 fs. Their rise over the bulk's resistivity was the following multiple of this model's for the same finite film: 1.07 to 1.4 for rough Cu(111) and Cu(100), 1.4 to 1.6 for rough Rh(111), 1.6 to 2.4 for rough Mo(100), 0.8 to 0.9 for flat Cu(111), 1.2 to 1.3 for flat Rh(111), and 1.6 to 1.9 for flat Mo(100). On flat Cu(100) they gave a rise of 2 to 4%, where this model gives under 0.5%."], "members": [{"member": "TaSi2(0001)", "note": "Its values are averaged over the thermal window at 300 K, and aren't the Fermi level's alone. With one lifetime in place of one path, its drift_lost in r²SCAN is 0.10.", "r²SCAN": 3.3, "PBEsol": 3.61, "LAK": 2.83, "PBEsol+SOC": 2.34}, {"member": "TaSi2(10-11), ending in Si that lies 0.50 Å above the next layer, of Si and Ta", "note": "Its own record has a doubt.", "r²SCAN": 24.13, "PBEsol": 23.08, "LAK": 24.37, "PBEsol+SOC": 24.03}, {"member": "TaSi2(10-11), ending in Si that lies 0.67 Å above the next layer, of Si", "note": "Its own record has a doubt.", "r²SCAN": 20.7, "PBEsol": 19.81, "LAK": 21.0, "PBEsol+SOC": 21.37}], "agreement": {"margin": 0.3, "all methods": {"on_each_member's_sign": {"agree": 3, "disagree": 0}, "on_each_pair's_order": {"agree": 3, "disagree": 0}}, "PBEsol against r²SCAN": {"on_each_member's_sign": {"agree": 3, "disagree": 0}, "on_each_pair's_order": {"agree": 3, "disagree": 0}, "mean_difference": -0.543, "mean_absolute_difference_as_percent_of_the_mean_size": 4.7, "mean_absolute_difference_in_changes_between_members_as_percent_of_their_mean_size": 6.5}, "LAK against r²SCAN": {"on_each_member's_sign": {"agree": 3, "disagree": 0}, "on_each_pair's_order": {"agree": 3, "disagree": 0}, "mean_difference": 0.0233, "mean_absolute_difference_as_percent_of_the_mean_size": 2.1, "mean_absolute_difference_in_changes_between_members_as_percent_of_their_mean_size": 3.7}, "PBEsol+SOC against r²SCAN": {"on_each_member's_sign": {"agree": 3, "disagree": 0}, "on_each_pair's_order": {"agree": 3, "disagree": 0}, "mean_difference": -0.13, "mean_absolute_difference_as_percent_of_the_mean_size": 3.6, "mean_absolute_difference_in_changes_between_members_as_percent_of_their_mean_size": 7.8}}}]}